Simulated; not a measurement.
{"series": "OH, at the dangling bond that H110 leaves in a stack of SiO₂ on Si(001) (model 3), and in stacks of the same bonding, by the channel's share of Ge", "what_changes": "the channel's share of Ge", "about": "These values are gathered from the members' own records, and the series may have further members that aren't given here. A pair of members is compared in the methods that have both. The methods disagree on it if two put it in opposite orders, each by more than any stated margin, and it's otherwise too close to tell if one is within that margin. Signs are counted likewise. A percentage is null where the mean size is within the margin. Agreement between methods doesn't show that they're right.", "quantities": [{"quantity": "the binding energy against the free atoms or radicals, in eV, with the Fermi level at mid-gap in the material that each member names", "methods_and_checks": [{"for": ["25%: a dangling bond on Si, backed by three Si, with Si₀.₇₅Ge₀.₂₅"], "about": "Plane-wave PAW DFT, with waves that fade out about a cutoff of 510 eV and end at 561, the one k-point (¼, ¼, ¼) and 0.01 eV of Gaussian smearing. The meta-GGA r²SCAN and the screened hybrid HSE06 each relaxed all the atoms, at a fixed lattice. The learned potential PET-MAD proposed the forms. Each defect is in its lowest held charge, and a group such as OH is whole unless a note says otherwise. A layer's band edges are calculated apart, in the same functional on a k-mesh, and lined up by the potential at its inner atoms. They are the bulk material's, and lack a thin layer's confinement, though a monolayer's are those of the lone sheet. A crystal's have r²SCAN's shift from spin–orbit coupling, which nothing else has, and a glass's lie in the tails of its bands. Against 10 measured activation energies of H₂'s reaction with dangling bonds and of the H's loss, with zero-point terms, HSE06 was 0.35 eV off on average (16% of their size). That missed our marks, but beat predicting no change between like cases. The others' mean misses were: HISS 0.36 eV (17%), r²SCAN 0.39 eV (18%). At the Si and Ge of a channel, its barriers counted from H₂ in the gas were on average 0.33 eV too low (21%), and its energies to free an H atom 0.48 eV too high (18%). Some of the measured barriers count from H₂ dissolved in the oxide, which could move that first error by 0.1 eV (6%) either way. Those are all in Si, SiGe, SiC or SiO₂, and no other material's, passivant's or step's energy was checked. r²SCAN's anharmonic X–H stretches were on average 2.6% from 12 measured ones, some of them on free surfaces. That failed our check, as it did no better between like cases than predicting no change. Against 10 measured levels of dangling bonds at Si and SiC under SiO₂, HSE06 was 0.58 eV off on average (28% of the gap). That failed our check, as it did no better between like cases than predicting no change. On Si its +1/0 levels were on average 0.31 eV too low (28%), and its 0/−1 levels 0.13 eV too high (12%). On SiC those of a C adatom over a second-layer C, which may not be the measured centre, were 2.01 eV too high (62%). Against 46 measured levels of main-group defects in bulk crystals, placed in the middle of such stacks' channels, HSE06 gave a value for 43, and was 0.13 eV off on average (7% of the gap). That missed our marks, but beat predicting no change between like cases. Against 24 measured levels of transition metals placed likewise, HSE06 was 0.18 eV off on average (13% of the gap). That passed our check. Against 9 measured levels in insulators, which are less surely assigned, HSE06 gave a value for 7, and was 0.54 eV off on average (8% of the insulator's calculated gap), mostly too low. That missed our marks, but beat predicting no change between like cases. Against 36 measured valence offsets at insulators, HSE06 was 0.73 eV off on average (36% of their size), mostly too low. That missed our marks, but beat predicting no change between like cases. HSE06's isotropic hyperfine couplings were a median of 22% from 9 measured ones. That missed our marks, but beat predicting no change between like cases. On SiO₂ on strained Si₀.₇₅Ge₀.₂₅(001): The disorder of so small a cell leaves a built-in field of about 0.5 V/nm in the film, in HSE06, which shifts its levels with depth. The alloy's order has two planes of pure Si and two of half Ge in turn, which a trend with depth will follow. The three planes beside interface 2 have no Ge."}, {"for": ["50%: a dangling bond on Si, backed by two Si and one Ge, with Si₀.₅Ge₀.₅"], "about": "Plane-wave PAW DFT, with waves that fade out about a cutoff of 510 eV and end at 561, the one k-point (¼, ¼, ¼) and 0.01 eV of Gaussian smearing. The meta-GGA r²SCAN and the screened hybrid HSE06 each relaxed all the atoms, at a fixed lattice. The learned potential PET-MAD proposed the forms. Each defect is in its lowest held charge, and a group such as OH is whole unless a note says otherwise. A layer's band edges are calculated apart, in the same functional on a k-mesh, and lined up by the potential at its inner atoms. They are the bulk material's, and lack a thin layer's confinement, though a monolayer's are those of the lone sheet. A crystal's have r²SCAN's shift from spin–orbit coupling, which nothing else has, and a glass's lie in the tails of its bands. Against 10 measured activation energies of H₂'s reaction with dangling bonds and of the H's loss, with zero-point terms, HSE06 was 0.35 eV off on average (16% of their size). That missed our marks, but beat predicting no change between like cases. The others' mean misses were: HISS 0.36 eV (17%), r²SCAN 0.39 eV (18%). At the Si and Ge of a channel, its barriers counted from H₂ in the gas were on average 0.33 eV too low (21%), and its energies to free an H atom 0.48 eV too high (18%). Some of the measured barriers count from H₂ dissolved in the oxide, which could move that first error by 0.1 eV (6%) either way. Those are all in Si, SiGe, SiC or SiO₂, and no other material's, passivant's or step's energy was checked. r²SCAN's anharmonic X–H stretches were on average 2.6% from 12 measured ones, some of them on free surfaces. That failed our check, as it did no better between like cases than predicting no change. Against 10 measured levels of dangling bonds at Si and SiC under SiO₂, HSE06 was 0.58 eV off on average (28% of the gap). That failed our check, as it did no better between like cases than predicting no change. On Si its +1/0 levels were on average 0.31 eV too low (28%), and its 0/−1 levels 0.13 eV too high (12%). On SiC those of a C adatom over a second-layer C, which may not be the measured centre, were 2.01 eV too high (62%). Against 46 measured levels of main-group defects in bulk crystals, placed in the middle of such stacks' channels, HSE06 gave a value for 43, and was 0.13 eV off on average (7% of the gap). That missed our marks, but beat predicting no change between like cases. Against 24 measured levels of transition metals placed likewise, HSE06 was 0.18 eV off on average (13% of the gap). That passed our check. Against 9 measured levels in insulators, which are less surely assigned, HSE06 gave a value for 7, and was 0.54 eV off on average (8% of the insulator's calculated gap), mostly too low. That missed our marks, but beat predicting no change between like cases. Against 36 measured valence offsets at insulators, HSE06 was 0.73 eV off on average (36% of their size), mostly too low. That missed our marks, but beat predicting no change between like cases. HSE06's isotropic hyperfine couplings were a median of 22% from 9 measured ones. That missed our marks, but beat predicting no change between like cases. For SiO₂ on strained Si₀.₅Ge₀.₅(001), the HSE06 barrier for electrons from Si₀.₅Ge₀.₅ into amorphous SiO₂, as a mean over its interfaces, is 0.70 eV (23%) under one laboratory's measurement. On SiO₂ on strained Si₀.₅Ge₀.₅(001): The disorder of so small a cell leaves a built-in field of about 0.5 V/nm in the film, in HSE06, which shifts its levels with depth."}], "members": [{"member": "25%: a dangling bond on Si, backed by three Si, with Si₀.₇₅Ge₀.₂₅", "note": "The stack was built round an H atom at this site, so a larger passivant may have less room than one that was there as the insulator grew.", "HSE06": 4.43, "HISS": 4.51, "r²SCAN": 4.54}, {"member": "50%: a dangling bond on Si, backed by two Si and one Ge, with Si₀.₅Ge₀.₅", "note": "The stack was built round an H atom at this site, so a larger passivant may have less room than one that was there as the insulator grew.", "HSE06": 4.44, "HISS": 4.53, "r²SCAN": 4.55}], "agreement": {"margin": 0.05, "all methods": {"on_each_member's_sign": {"agree": 2, "disagree": 0}, "on_each_pair's_order": {"agree": 0, "disagree": 0, "too_close_to_tell": 1}}, "HISS against HSE06": {"on_each_member's_sign": {"agree": 2, "disagree": 0}, "on_each_pair's_order": {"agree": 0, "disagree": 0, "too_close_to_tell": 1}, "mean_difference": 0.085, "mean_absolute_difference_as_percent_of_the_mean_size": 1.9, "mean_absolute_difference_in_changes_between_members_as_percent_of_their_mean_size": null}, "r²SCAN against HSE06": {"on_each_member's_sign": {"agree": 2, "disagree": 0}, "on_each_pair's_order": {"agree": 0, "disagree": 0, "too_close_to_tell": 1}, "mean_difference": 0.11, "mean_absolute_difference_as_percent_of_the_mean_size": 2.5, "mean_absolute_difference_in_changes_between_members_as_percent_of_their_mean_size": null}}}, {"quantity": "the energy that passivation takes up, in eV, with atoms exchanged with their elements and the Fermi level at mid-gap in the material that each member names", "methods_and_checks": [{"for": ["25%: a dangling bond on Si, backed by three Si, with Si₀.₇₅Ge₀.₂₅"], "about": "Plane-wave PAW DFT, with waves that fade out about a cutoff of 510 eV and end at 561, the one k-point (¼, ¼, ¼) and 0.01 eV of Gaussian smearing. The meta-GGA r²SCAN and the screened hybrid HSE06 each relaxed all the atoms, at a fixed lattice. The learned potential PET-MAD proposed the forms. Each defect is in its lowest held charge, and a group such as OH is whole unless a note says otherwise. A layer's band edges are calculated apart, in the same functional on a k-mesh, and lined up by the potential at its inner atoms. They are the bulk material's, and lack a thin layer's confinement, though a monolayer's are those of the lone sheet. A crystal's have r²SCAN's shift from spin–orbit coupling, which nothing else has, and a glass's lie in the tails of its bands. Against 10 measured activation energies of H₂'s reaction with dangling bonds and of the H's loss, with zero-point terms, HSE06 was 0.35 eV off on average (16% of their size). That missed our marks, but beat predicting no change between like cases. The others' mean misses were: HISS 0.36 eV (17%), r²SCAN 0.39 eV (18%). At the Si and Ge of a channel, its barriers counted from H₂ in the gas were on average 0.33 eV too low (21%), and its energies to free an H atom 0.48 eV too high (18%). Some of the measured barriers count from H₂ dissolved in the oxide, which could move that first error by 0.1 eV (6%) either way. Those are all in Si, SiGe, SiC or SiO₂, and no other material's, passivant's or step's energy was checked. r²SCAN's anharmonic X–H stretches were on average 2.6% from 12 measured ones, some of them on free surfaces. That failed our check, as it did no better between like cases than predicting no change. Against 10 measured levels of dangling bonds at Si and SiC under SiO₂, HSE06 was 0.58 eV off on average (28% of the gap). That failed our check, as it did no better between like cases than predicting no change. On Si its +1/0 levels were on average 0.31 eV too low (28%), and its 0/−1 levels 0.13 eV too high (12%). On SiC those of a C adatom over a second-layer C, which may not be the measured centre, were 2.01 eV too high (62%). Against 46 measured levels of main-group defects in bulk crystals, placed in the middle of such stacks' channels, HSE06 gave a value for 43, and was 0.13 eV off on average (7% of the gap). That missed our marks, but beat predicting no change between like cases. Against 24 measured levels of transition metals placed likewise, HSE06 was 0.18 eV off on average (13% of the gap). That passed our check. Against 9 measured levels in insulators, which are less surely assigned, HSE06 gave a value for 7, and was 0.54 eV off on average (8% of the insulator's calculated gap), mostly too low. That missed our marks, but beat predicting no change between like cases. Against 36 measured valence offsets at insulators, HSE06 was 0.73 eV off on average (36% of their size), mostly too low. That missed our marks, but beat predicting no change between like cases. HSE06's isotropic hyperfine couplings were a median of 22% from 9 measured ones. That missed our marks, but beat predicting no change between like cases. On SiO₂ on strained Si₀.₇₅Ge₀.₂₅(001): The disorder of so small a cell leaves a built-in field of about 0.5 V/nm in the film, in HSE06, which shifts its levels with depth. The alloy's order has two planes of pure Si and two of half Ge in turn, which a trend with depth will follow. The three planes beside interface 2 have no Ge."}, {"for": ["50%: a dangling bond on Si, backed by two Si and one Ge, with Si₀.₅Ge₀.₅"], "about": "Plane-wave PAW DFT, with waves that fade out about a cutoff of 510 eV and end at 561, the one k-point (¼, ¼, ¼) and 0.01 eV of Gaussian smearing. The meta-GGA r²SCAN and the screened hybrid HSE06 each relaxed all the atoms, at a fixed lattice. The learned potential PET-MAD proposed the forms. Each defect is in its lowest held charge, and a group such as OH is whole unless a note says otherwise. A layer's band edges are calculated apart, in the same functional on a k-mesh, and lined up by the potential at its inner atoms. They are the bulk material's, and lack a thin layer's confinement, though a monolayer's are those of the lone sheet. A crystal's have r²SCAN's shift from spin–orbit coupling, which nothing else has, and a glass's lie in the tails of its bands. Against 10 measured activation energies of H₂'s reaction with dangling bonds and of the H's loss, with zero-point terms, HSE06 was 0.35 eV off on average (16% of their size). That missed our marks, but beat predicting no change between like cases. The others' mean misses were: HISS 0.36 eV (17%), r²SCAN 0.39 eV (18%). At the Si and Ge of a channel, its barriers counted from H₂ in the gas were on average 0.33 eV too low (21%), and its energies to free an H atom 0.48 eV too high (18%). Some of the measured barriers count from H₂ dissolved in the oxide, which could move that first error by 0.1 eV (6%) either way. Those are all in Si, SiGe, SiC or SiO₂, and no other material's, passivant's or step's energy was checked. r²SCAN's anharmonic X–H stretches were on average 2.6% from 12 measured ones, some of them on free surfaces. That failed our check, as it did no better between like cases than predicting no change. Against 10 measured levels of dangling bonds at Si and SiC under SiO₂, HSE06 was 0.58 eV off on average (28% of the gap). That failed our check, as it did no better between like cases than predicting no change. On Si its +1/0 levels were on average 0.31 eV too low (28%), and its 0/−1 levels 0.13 eV too high (12%). On SiC those of a C adatom over a second-layer C, which may not be the measured centre, were 2.01 eV too high (62%). Against 46 measured levels of main-group defects in bulk crystals, placed in the middle of such stacks' channels, HSE06 gave a value for 43, and was 0.13 eV off on average (7% of the gap). That missed our marks, but beat predicting no change between like cases. Against 24 measured levels of transition metals placed likewise, HSE06 was 0.18 eV off on average (13% of the gap). That passed our check. Against 9 measured levels in insulators, which are less surely assigned, HSE06 gave a value for 7, and was 0.54 eV off on average (8% of the insulator's calculated gap), mostly too low. That missed our marks, but beat predicting no change between like cases. Against 36 measured valence offsets at insulators, HSE06 was 0.73 eV off on average (36% of their size), mostly too low. That missed our marks, but beat predicting no change between like cases. HSE06's isotropic hyperfine couplings were a median of 22% from 9 measured ones. That missed our marks, but beat predicting no change between like cases. For SiO₂ on strained Si₀.₅Ge₀.₅(001), the HSE06 barrier for electrons from Si₀.₅Ge₀.₅ into amorphous SiO₂, as a mean over its interfaces, is 0.70 eV (23%) under one laboratory's measurement. On SiO₂ on strained Si₀.₅Ge₀.₅(001): The disorder of so small a cell leaves a built-in field of about 0.5 V/nm in the film, in HSE06, which shifts its levels with depth."}], "members": [{"member": "25%: a dangling bond on Si, backed by three Si, with Si₀.₇₅Ge₀.₂₅", "note": "The stack was built round an H atom at this site, so a larger passivant may have less room than one that was there as the insulator grew.", "HSE06": -4.04, "HISS": -4.28, "r²SCAN": -4.09}, {"member": "50%: a dangling bond on Si, backed by two Si and one Ge, with Si₀.₅Ge₀.₅", "note": "The stack was built round an H atom at this site, so a larger passivant may have less room than one that was there as the insulator grew.", "HSE06": -4.05, "HISS": -4.3, "r²SCAN": -4.1}], "agreement": {"margin": 0.05, "all methods": {"on_each_member's_sign": {"agree": 2, "disagree": 0}, "on_each_pair's_order": {"agree": 0, "disagree": 0, "too_close_to_tell": 1}}, "HISS against HSE06": {"on_each_member's_sign": {"agree": 2, "disagree": 0}, "on_each_pair's_order": {"agree": 0, "disagree": 0, "too_close_to_tell": 1}, "mean_difference": -0.245, "mean_absolute_difference_as_percent_of_the_mean_size": 6.1, "mean_absolute_difference_in_changes_between_members_as_percent_of_their_mean_size": null}, "r²SCAN against HSE06": {"on_each_member's_sign": {"agree": 2, "disagree": 0}, "on_each_pair's_order": {"agree": 0, "disagree": 0, "too_close_to_tell": 1}, "mean_difference": -0.05, "mean_absolute_difference_as_percent_of_the_mean_size": 1.2, "mean_absolute_difference_in_changes_between_members_as_percent_of_their_mean_size": null}}}]}